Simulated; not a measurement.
{"formula": "NiRu4Ir5", "space_group": "P4/mmm", "property": "electric field gradients and quadrupole couplings", "method": {"name": "r²SCAN", "program": "our DFT code", "known_error": "In our tests on 74 crystals, none a known magnet or with a U, 83 quadrupole couplings lay typically 10% from the measured ones, but small ones can be far off, and in four salts with nearly degenerate d orbitals Fe's Mössbauer splittings were mostly 1.6 to 3 times too large."}, "notes": ["The gradients are for atoms at rest. Vzz is the tensor's principal value of largest size. A coupling is the size of eQVzz/h, for the isotope's tabulated quadrupole moment Q (Stone, IAEA, INDC(NDS)-0833, 2021). A site's number counts its element's sites in the structure's order. The gradients are calculated with harder PAW data than usual, which can change the gradients at elements other than Ir by about a tenth.", "Spin–orbit coupling is left out, which can move the gradients at and beside Ir. In our tests it moved some heavy elements' by next to nothing, and Bi's in Bi₂Se₃ by over half.", "The gradients are those of the magnetic state, whose order, uneven filling of the orbitals or slight distortion can give a site a gradient or an asymmetry that the structure's symmetry forbids. Where it makes a site's atoms differ, the largest is given. An NQR line leaves out the hyperfine field of that order, which would split it."], "caution": "Some of these results are doubtful; see the notes after them.", "values": {"sites": {"Ni": {"Vzz_1e21_V_per_m2": null}, "Ru1": {"Vzz_1e21_V_per_m2": -1.55, "asymmetry": 0.0, "isotope": "101Ru", "quadrupole_coupling_size_MHz": 17.2, "highest_NQR_line_MHz": 5.17}, "Ru2": {"Vzz_1e21_V_per_m2": -0.61, "asymmetry": 0.0, "isotope": "101Ru", "quadrupole_coupling_size_MHz": 6.81, "highest_NQR_line_MHz": 2.04}}}, "structure": {"cell": {"a": 2.69, "c": 18.771}, "sites": [["Ni", "1a", 0, 0, 0], ["Ru", "2g", 0, 0, 0.1932], ["Ru", "2g", 0, 0, 0.398], ["Ir", "1d", 0.5, 0.5, 0.5], ["Ir", "2h", 0.5, 0.5, 0.0952], ["Ir", "2h", 0.5, 0.5, 0.2969]], "relaxed_in": "r²SCAN", "starting_structure": "a calculated one from the Alexandria database"}, "ground_state": {"method": "r²SCAN", "program": "our DFT code", "energy_above_hull_meV_per_atom": 26, "magnetic_order": "ferromagnetic", "kind_of_order_is_decided_in_this_method": false}, "notes_on_the_results": {"notes": ["In 10²¹ V/m², Vzz comes out as +1.19 (asymmetry 0.00) at Ni. That isn't given as a value, since it changes much with the k-points.", "At Ir1, a coarser mesh of k-points changes the gradient by 24%.", "At Ir3, a coarser mesh of k-points changes the gradient by 18%.", "By Löwdin's projections, Ir1's d orbitals hold 7.81 electrons, and dxy + dx²−y² − (dxz + dyz)/2 − dz² is −0.01, with z along the axis of Vzz; Ir2's d orbitals hold 7.88 electrons, and dxy + dx²−y² − (dxz + dyz)/2 − dz² is −0.05, with z along the axis of Vzz; Ir3's d orbitals hold 7.82 electrons, and dxy + dx²−y² − (dxz + dyz)/2 − dz² is −0.01, with z along the axis of Vzz. These counts move charge from anions to cations, so they compare only between sites with like neighbours, and to about 0.03 electron. A positive imbalance makes Vzz more positive, but uneven p orbitals, which aren't counted, often outweigh it.", "The gradient at Ir1, Ir2 and Ir3 is less sure than the known error says. In our repeats of gradients over 0.3 × 10²¹ V/m² that passed our other checks, our DFT code's and VASP's sizes differed by over a quarter at 17 of 48 sites of Ni and 12 of 44 of Ir, against 4% of all others.", "At Ru1 and Ru2, a coarser mesh of k-points may change the gradient by up to a quarter, or by 0.04 × 10²¹ V/m² where it is small.", "The remaining notes are on the crystal's structure and ground state.", "The magnetic order is undecided, since the lowest states are too close to rank with confidence. DFT often gives a metal weak moments that the real one lacks, so this one's may not be real."]}, "run_times": {"this_property": ["Our DFT code, r²SCAN single point with electric field gradients, 2 runs (10 atoms, spin-polarised, 800 eV cutoff): 3.8 min (1,352 k-points) and 6.4 min (2,700 k-points) on 16 vCPUs (AMD EPYC).", "Our DFT code, r²SCAN single point (10 atoms, 676 k-points, spin-polarised): 43 s on 16 vCPUs (AMD EPYC).", "Together these used 2.9 vCPU-hours."]}}